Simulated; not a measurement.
{"title": "Diffusion of Mo through ε-TaN, by Ta vacancies", "series": ["Guests in ε-TaN, on the Ta site", "Mo in conducting nitrides, on a metal's site"], "method": "Plane-wave PAW DFT in our DFT code, in a neutral periodic cell of the ideal crystal, of fixed size, at 0 K, with no zero-point energy or spin–orbit coupling. The learned potentials PET-MAD-S 1.6 and PET-OMat-S 1.0 proposed starting structures, and give none of the values. r²SCAN relaxed them with quicker settings: a 2×2×2 k-mesh, a smearing of 0.2 eV, coarser grids, larger cores for a host's late metals, and plane waves that fade out around 390 eV. r²SCAN's energies are single points at those structures, on a 5×4×4 mesh (interpolated from a coarser one) with that cutoff at 510 eV and a search for lower electronic and magnetic states, and are extrapolated from a smearing of 0.1 eV to none. PBEsol, RPBE and optB86b-vdW gave single points on the coarse mesh, with spin only where r²SCAN has moments and with those structures stretched to each one's own lattice, and take r²SCAN's correction for the mesh. HSE06 did likewise at r²SCAN's lattice, for r²SCAN's lowest form and highest saddle alone, though a hybrid on so coarse a mesh is unreliable in a conductor. Tantalum has 13 valence electrons.", "search": "As the barrier was high, each potential led a search of its own. In the one that is kept, the potential found 29 forms and tried 121 paths between them. Over both, r²SCAN made 41 relaxations, screened the saddles that could matter by single points, and made 23 climbing-image elastic bands, from bent starts. No saddle's vibrations were calculated. The search allows one vacancy, within 6.1 Å of the guest, and at most one host atom on a wrong site, so it leaves out clusters of vacancies. This is diffusion through the perfect lattice, while in a real film grain boundaries are often much faster.", "definitions": "The migration barrier is the highest saddle of the lowest path found on which the guest can travel without end, over the defect's lowest form. The pair has to travel as a whole, so the vacancy must also get round the guest, or leave it and come back. A binding energy is positive where the two attract. The activation energies are the highest saddle over the lone guest on its site, with and without the cost of making the vacancy, and hold at low temperature while few guests are paired. But where a vacancy costs less than the binding energy, most guests on these sites are paired in equilibrium, so the one with equilibrium vacancies counts from the pair, and equals the migration barrier. Clusters aren't allowed for. A guest that prefers another sort of site has to pay that difference too. A removed host atom goes to a reservoir at either of two limits. Each is where the host meets that pure element (body-centred cubic Ta; N₂ gas) or, if that comes first, where the other element's vacancies cost nothing. Each method has its own limits, which are named as in r²SCAN. These are outer bounds, which ignore antisites, the host's other compounds and any that the guest would form. A relaxation volume is by how much the defect would swell the crystal at a fixed shape (which the bulk modulus also assumes), and directions are on the conventional cell's three axes.", "known_errors": "Against measurements, the main method's activation energies with equilibrium vacancies, taken at a pure element's chemical potential or midway between the two and not at these records' narrower limits, were 51% off on average (2.25 eV, and at worst 101% too high, for Mo in MoSi₂) for 10 cases in TiC, ZrC, NbC, NiAl, MoSi₂, TiSi₂, CoSi₂ and TiN, and 9 were too high. That misses our mark for the values. The other functionals erred alike. The cell's size and the search's limits explain a part. The rest, which wasn't tested, is probably that real samples are off stoichiometry, and diffuse by clusters of defects or along boundaries. So diffusion in a real film may be many decades faster. The barrier wasn't checked apart from the other terms. In tests, a final mesh 1.6 times as dense moved 9 barriers by 0.01 eV on average (0.4% of their size, and 0.03 eV at most), and 21 vacancies' formation energies by 0.03 eV on average (1.4% of their size, and 0.13 eV at most). Cells of twice the size moved 14 barriers by 0.09 eV on average (3.0% of their size, and 0.39 eV at most), and 12 vacancies' formation energies by 0.07 eV on average (2.3% of their size, and 0.29 eV at most). VASP in our DFT code's place moved 7 barriers by 0.01 eV on average (0.3% of their size, and 0.02 eV at most), and 4 vacancies' formation energies by 0.01 eV on average (0.3% of their size, and 0.02 eV at most). The search can miss a lower path or form. Of 53 routes that a test searched again, twice as hard and with other potentials, 4 ended with a saddle or a resting form over 0.1 eV lower, and 2 with one that much higher, by up to 23% of the barrier. Binding energies are less sure in proportion. The denser mesh moved 7 of them by 0.03 eV on average (9% of their size, and 0.06 eV at most), and the larger cells moved 10 by 0.04 eV (10%, and 0.14 eV at most).", "host": {"name": "ε-TaN", "structure": "the hexagonal ε phase", "space_group": "P-62m (189)", "r²SCAN lattice constants, Å": [5.201, 5.201, 2.909], "r²SCAN bulk modulus, GPa": 324, "supercell": "270 sites, at least 14.55 Å from their images", "formation energy, eV per atom": {"r²SCAN": -1.35, "PBEsol": -1.34, "RPBE": -0.98, "optB86b-vdW": -1.34}, "r²SCAN mean Bader charges, e": {"Ta": 1.72, "N": -1.72}, "r²SCAN chemical potentials, in eV from the pure elements'": {"Ta-rich": {"Ta": 0.0, "N": -2.7}, "N-rich": {"Ta": -2.7, "N": 0.0}}}, "values": {"migration barrier, eV": {"r²SCAN": 4.36, "PBEsol": 4.42, "RPBE": 4.17, "optB86b-vdW": 4.29, "HSE06": 4.55}, "vacancy's formation energy, eV": {"against pure Ta": {"r²SCAN": 2.78, "PBEsol": 2.95, "RPBE": 2.15, "optB86b-vdW": 2.82}, "Ta-rich": {"r²SCAN": 2.78, "PBEsol": 2.95, "RPBE": 2.15, "optB86b-vdW": 2.82}, "N-rich": {"r²SCAN": 0.08, "PBEsol": 0.26, "RPBE": 0.19, "optB86b-vdW": 0.14}}, "activation energy with equilibrium vacancies, eV": {"Ta-rich": {"r²SCAN": 6.73, "PBEsol": 7.0, "RPBE": 5.97, "optB86b-vdW": 6.74}, "N-rich": {"r²SCAN": 4.36, "PBEsol": 4.42, "RPBE": 4.17, "optB86b-vdW": 4.29}}, "binding energy of the lowest pair, eV": {"r²SCAN": 0.41, "PBEsol": 0.37, "RPBE": 0.35, "optB86b-vdW": 0.36}, "activation energy at a fixed concentration of vacancies, eV": {"r²SCAN": 3.95, "PBEsol": 4.05, "RPBE": 3.82, "optB86b-vdW": 3.92}, "the path's highest hop that moves the guest": {"in which": "the guest moves 2.88 Å", "its top over the lowest pair, eV": {"r²SCAN": 3.65, "PBEsol": 3.9, "RPBE": 3.51, "optB86b-vdW": 3.74}}, "directions": "That barrier is for travel within the (0 0 1) plane or any equivalent. A vacancy that goes further than 6.1 Å from the guest wasn't tried, and might open more directions at that barrier.", "migration barrier in all three dimensions (an upper bound), eV": {"r²SCAN": 4.78, "PBEsol": 4.86, "RPBE": 4.39, "optB86b-vdW": 4.74}, "agreement": "r²SCAN, PBEsol, RPBE and optB86b-vdW put the migration barrier from 4.17 to 4.42 eV, a spread of 6% of r²SCAN's value."}, "rates": {"about": "Each is log₁₀ of a rate in s⁻¹, as ν exp(−E/kT) with that functional's energy. ν is 3.4 THz, the frequency in a sine-shaped well of the limiting hop's r²SCAN height, length and mass. That leaves out the entropy and the number of equivalent hops, which can add two or more decades, and an error of 0.1 eV is 0.75 decades at 400 °C.", "one pair's passages over the highest saddle": {"100 °C": {"r²SCAN": -46.4, "PBEsol": -47.1, "RPBE": -43.8, "optB86b-vdW": -45.4}, "400 °C": {"r²SCAN": -20.1, "PBEsol": -20.5, "RPBE": -18.7, "optB86b-vdW": -19.6}, "800 °C": {"r²SCAN": -8.0, "PBEsol": -8.2, "RPBE": -7.0, "optB86b-vdW": -7.6}}}, "the lowest form, in r²SCAN": {"form": "The guest is on a site of Ta, 0.03 Å from its centre. Empty site: Ta (3.3 Å from the guest).", "guest's nearest atoms' distances, Å": {"N": [2.0, 2.03, 2.03]}, "guest's Bader charge, e": 0.83, "guest's Bader volume, Å³": 15.9, "guest's moment, μB": 0.0, "relaxation volume, Å³": -5.2, "atoms around the guest (x y z from it, Å)": "N -1.02 -1.72 0.04; N -0.99 1.77 0.01; N 2.03 0.00 0.00; Ta 0.00 -0.02 -2.88; Ta 0.02 0.01 2.91; N -3.14 0.02 0.00; N 1.64 -2.70 0.05; N 1.60 2.75 0.01; Ta -2.49 -1.51 -1.44; Ta 0.02 -2.98 1.35; Ta -2.58 -1.47 1.46; Ta -2.57 1.51 -1.44; Ta 2.55 -1.55 -1.44; Ta -2.58 1.52 1.46; Ta 0.02 3.01 -1.44; Ta 2.62 1.50 -1.44; Ta 2.62 1.51 1.46; Ta 0.02 3.02 1.46; Ta 2.63 -1.49 1.46"}, "the highest saddle, in r²SCAN": {"on a hop in which": "an atom of Ta moves 2.84 Å", "that atom's nearest atoms' distances, Å": {"N": [1.92, 1.92, 2.44, 2.44]}, "guest's nearest atoms' distances, Å": {"N": [2.15, 2.15, 2.16, 2.16, 2.16, 2.16]}, "guest's Bader charge, e": 1.37, "guest's Bader volume, Å³": 12.6, "guest's moment, μB": 0.0, "relaxation volume, Å³": -2.0, "atoms around the guest (x y z from it, Å)": "N 1.55 0.33 -1.45; N 1.55 0.33 1.45; N -0.53 -1.51 1.44; N -0.53 -1.51 -1.44; N -1.02 1.23 -1.45; N -1.02 1.23 1.45; Ta 0.00 -0.01 -2.91; Ta 0.00 -0.01 2.91; Ta -2.59 1.49 0.00; Ta 2.62 1.49 0.00; Ta 0.09 -3.04 0.00; Ta 2.55 -1.41 1.51; Ta 2.55 -1.41 -1.51; Ta 0.01 2.98 -1.46; Ta 0.01 2.98 1.46; Ta -2.57 -1.53 -1.46; Ta -2.57 -1.53 1.46"}, "path": {"about": "Energies here are r²SCAN's with the quicker settings, over form A, which is the lowest with the final ones. These hops can be repeated without end, and each round advances the guest by 2.6 Å along [1 1 0] on average.", "forms": {"A": {"energy, eV": 0.0, "form": "The guest is on a site of Ta, 0.03 Å from its centre. Empty site: Ta (3.3 Å from the guest)."}, "B": {"energy, eV": 0.73, "form": "The guest is on a site of Ta, 0.06 Å from its centre. Empty site: Ta (2.9 Å from the guest)."}, "C": {"energy, eV": 0.9, "form": "The guest is on a site of Ta, 0.02 Å from its centre. Empty site: Ta (5.2 Å from the guest)."}, "D": {"energy, eV": 0.94, "form": "The guest is on a site of Ta, 0.02 Å from its centre. Empty site: Ta (6.0 Å from the guest)."}, "E": {"energy, eV": 0.88, "form": "The guest is on a site of Ta, 0.01 Å from its centre. Empty site: Ta (5.2 Å from the guest)."}}, "hops": [{"from": "B", "to": "C", "in which": "an atom of Ta moves 2.85 Å", "top, eV": 4.27}, {"from": "C", "to": "D", "in which": "an atom of Ta moves 2.84 Å", "top, eV": 4.36}, {"from": "D", "to": "E", "in which": "an atom of Ta moves 2.84 Å", "top, eV": 4.34}, {"from": "E", "to": "B", "in which": "an atom of Ta moves 2.82 Å", "top, eV": 4.13}, {"from": "B", "to": "B", "in which": "the guest moves 2.88 Å", "top, eV": 3.57}]}, "run_times": ["r²SCAN relaxation of the perfect supercell, in our DFT code (270 atoms): 568 s on 16 vCPUs (AMD EPYC).", "r²SCAN single points at the full cutoff, on the fine mesh with a search for lower electronic states, and on the coarse mesh, in our DFT code, 3 runs (269 to 270 atoms): 63 to 104 s each on one H200.", "single points in PBEsol, RPBE, optB86b-vdW, in our DFT code, 3 runs (269 to 270 atoms): 1,193 to 1,756 s each on 8 vCPUs (AMD EPYC, Intel Xeon).", "relaxations of a reference crystal or molecule in each functional, in our DFT code, 8 runs (1 to 6 atoms): 5 to 84 s each on 8 vCPUs (AMD EPYC, Intel Xeon).", "a search for forms and paths with the learned potential PET-OMat-S 1.0, which only proposes structures (269 atoms): 3,835 s on 8 vCPUs (AMD EPYC).", "a stretch of the search for the lowest path, which is many r²SCAN relaxations and elastic bands, in our DFT code, 5 runs (269 atoms): 2,885 to 4,357 s each on 16 vCPUs (AMD EPYC, Intel Xeon).", "a stretch of the search for the lowest path, which is many r²SCAN relaxations and elastic bands, in our DFT code, 5 runs (269 atoms): 4,076 to 7,193 s each on 32 vCPUs (AMD EPYC).", "a stretch of the search for the lowest path, which is many r²SCAN relaxations and elastic bands, in our DFT code, 3 runs (269 atoms): 239 to 2,840 s each on one H100.", "a search for forms and paths with the learned potential PET-MAD-S 1.6, which only proposes structures (269 atoms): 2,590 s on 16 vCPUs (Intel Xeon).", "r²SCAN single points at the full cutoff, on the fine mesh with a search for lower electronic states, and on the coarse mesh, in our DFT code, 6 runs (269 atoms): 62 to 115 s each on one H100.", "single points in PBEsol, RPBE, optB86b-vdW, in our DFT code (269 atoms): 184 s on one H100.", "single points in HSE06, in our DFT code (269 atoms): 228 s on one H100.", "a search for single sites' forms with the learned potential PET-OMat-S 1.0, which only proposes structures, 2 runs (269 to 270 atoms): 311 to 2,452 s each on 4 vCPUs (AMD EPYC, Intel Xeon).", "r²SCAN relaxations of one site, in our DFT code (270 atoms): 1,576 s on 16 vCPUs (AMD EPYC).", "r²SCAN relaxations of one site, in our DFT code (269 atoms): 1,953 s on 8 vCPUs (AMD EPYC)."]}